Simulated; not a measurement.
{"formula": "Cs3Tl2PuO6", "space_group": "C2/m", "property": "magnetic ground state among collinear orders", "method": {"name": "r²SCAN+U (U = 1 eV on Pu)", "program": "dft", "known_error": "Our tests don't give its error for the magnetic order of a compound of Np or Pu, and it can choose the wrong order, or give one to a crystal that really has none."}, "notes": ["The moments are spins alone, and a site's is that within a sphere whose radius is about 0.4 of its atom's shortest bond.", "A label such as O1 counts that element's sites, in the structure's order.", "The values with spin–orbit coupling rest on a further run, with no atom moved and the spins started along c. All the others leave it out. A small change in an actinide's spin doesn't show that the coupling matters little.", "The moments on plutonium are the spins alone, without the orbital moment, which opposes the spin and is usually as large or larger. The real moments on plutonium, and their order, may be quite different, or they may vanish.", "With spin–orbit coupling a gap in r²SCAN+U is usually too narrow, so it needn't be nearer the real one than the gap without."], "caution": "Some of these results are doubtful; see the notes after them.", "structure": {"cell": {"a": 7.183, "b": 11.419, "c": 6.961, "beta": 111.24}, "sites": [["Cs", "2a", 0, 0, 0], ["Cs", "4g", 0, 0.324, 0], ["Tl", "4h", 0, 0.1873, 0.5], ["Pu", "2d", 0, 0.5, 0.5], ["O", "4i", 0.3521, 0, 0.6804], ["O", "8j", 0.1813, 0.3688, 0.6807]], "relaxed_in": "r²SCAN+U (U = 1 eV on Pu)", "starting_structure": "a calculated one from the Alexandria database"}, "values": {"magnetic_order": "antiferromagnetic", "kind_of_order_is_decided_in_this_method": false, "net_moment_μB_per_formula_unit": 0.0, "site_moments_μB": {"Pu": [1.24, -1.24], "O1": [0.08, -0.08], "O2": [0.09, -0.09]}, "with_spin_orbit": {"sizes_of_spin_moments_μB": {"Pu": 1.13}}, "without_it_on_the_same_k_points": {"sizes_of_spin_moments_μB": {"Pu": 1.24}}, "list_of_orders": [{"order": "the ground state's order (spins opposed in all of the Pu–Pu pairs at 6.75 Å and none at 6.96 Å)", "energy_meV_per_magnetic_atom": -0.3}, {"order": "spins opposed in all of the Pu–Pu pairs at 6.75 Å and all at 6.96 Å", "energy_meV_per_magnetic_atom": -0.3}, {"order": "spins opposed in half of the Pu–Pu pairs at 6.75 Å and none at 6.96 Å", "energy_meV_per_magnetic_atom": -0.2}, {"order": "spins opposed in half of the Pu–Pu pairs at 6.75 Å and all at 6.96 Å", "energy_meV_per_magnetic_atom": -0.2}, {"order": "parallel spins", "energy_meV_per_magnetic_atom": 0}]}, "ground_state": {"method": "r²SCAN+U", "program": "dft", "energy_above_hull_meV_per_atom": 83}, "notes_on_the_results": {"notes": ["By their coarse meshes of k-points, the list's energies can be several meV off.", "The lowest orders that were compared lie within 1 meV per magnetic atom of each other, so in this method the crystal would order only below about 10 K, if at all, unless other pairs of spins couple more strongly.", "The magnetic order is undecided, since the lowest states are too close to rank with confidence. One of them has a net moment of 1.0 μB per formula unit, and the values are for another. Spins are opposed in all of the Pu–Pu pairs at 6.75 Å and in none at 6.96 Å. The spins form alternating (010) layers, 5.7 Å apart. With its spins parallel, the net moment is 1.00 μB per formula unit, which counts the spin outside the spheres too.", "This is the lowest state found from seven collinear starts. The list's distances and energies, per Pu, are from rougher runs with fewer k-points, on the structure relaxed from parallel spins. With the full k-points, and relaxed only where that promised a gain, this state lies 0.3 meV per Pu below parallel spins. Relaxing this order promised next to no gain, so its structure is the one to which the parallel start relaxed. In the rougher runs, an opposed order at −0.2 meV per Pu has a gap in r²SCAN+U that is 0.07 eV wider than parallel spins'. The list leaves out further states, from −0.1 up.", "The electrons with a U may settle in several states, and this is the lowest that a search found in this cell."]}}